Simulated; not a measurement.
{"formula": "Ba3Dy2P4S16", "space_group": "Pbcn", "property": "relaxed structure and ground state", "method": {"name": "PBE", "program": "VASP 6.6.1", "in_general": "The crystal is relaxed with density functional theory in VASP, a plane-wave PAW code, using PBE, a GGA functional, with spin. DFT starts from a learned potential's guess (PET-MAD or PET-OMat) where that lies near the starting structure, and from the starting structure too where the guess goes far. A few collinear magnetic orders are tried wherever a moment survives, and the relaxation keeps the starting symmetry unless such an order lowers it. All this is at 0 K, for perfectly ordered crystals, without zero-point energy, spin–orbit coupling, a Hubbard U or long-range dispersion forces. VASP gives the energies, forces and stresses, and our own optimiser moves the atoms and the cell, with the stress corrected for the finite cutoff.", "caveats": ["Holding 4f in the core can leave false steps in formation energy against La and Lu, which keep it in the valence. We haven't measured them in PBE. A frozen 4f shell overstates the lanthanides' contraction. In our r²SCAN tests against measured cells, insulators' volumes were typically 2% too large with Pr or Nd and 1 to 2% too small with Dy to Tm, against 0.5% too large with Y, La or Lu.", "Our PAW files hold the 4f electrons of Dy in the core, as those of a trivalent ion, so its 4f moments and levels are left out unless a method treats that shell by name."]}, "notes": ["Dy is calculated as trivalent, with its 4f electrons held in the core, so their moment and levels are left out.", "Holding 4f in the core can leave false steps in formation energy against La and Lu, which keep it in the valence. We haven't measured them in PBE. A frozen 4f shell overstates the lanthanides' contraction. In our r²SCAN tests against measured cells, insulators' volumes were typically 2% too large with Pr or Nd and 1 to 2% too small with Dy to Tm, against 0.5% too large with Y, La or Lu."], "structure": {"cell": {"a": 19.407, "b": 10.427, "c": 12.778}, "sites": [["Ba", "4c", 0, 0.1141, 0.25], ["Ba", "8d", 0.2265, 0.2087, 0.6031], ["Dy", "8d", 0.0731, 0.3734, 0.8871], ["P", "8d", 0.1023, 0.4953, 0.1401], ["P", "8d", 0.1311, 0.0656, 0.9501], ["S", "8d", 0.0167, 0.3877, 0.0988], ["S", "8d", 0.0321, 0.122, 0.9142], ["S", "8d", 0.0682, 0.3209, 0.6698], ["S", "8d", 0.1478, 0.0711, 0.1105], ["S", "8d", 0.1498, 0.1115, 0.3915], ["S", "8d", 0.1514, 0.4344, 0.2698], ["S", "8d", 0.1669, 0.4946, 0.5141], ["S", "8d", 0.1911, 0.2117, 0.8849]], "relaxed_in": "PBE", "starting_structure": "a measured one from the Crystallography Open Database", "before_relaxation": {"space_group": "Pbcn", "cell": {"a": 19.112, "b": 10.265, "c": 12.602}, "sites": [["Ba", "4c", 0, 0.1194, 0.25], ["Ba", "8d", 0.2277, 0.2107, 0.6114], ["Dy", "8d", 0.0734, 0.3718, 0.887], ["P", "8d", 0.1025, 0.495, 0.1398], ["P", "8d", 0.1312, 0.0615, 0.9513], ["S", "8d", 0.0157, 0.3867, 0.0996], ["S", "8d", 0.0315, 0.1185, 0.9146], ["S", "8d", 0.0692, 0.3189, 0.6683], ["S", "8d", 0.1469, 0.0691, 0.1131], ["S", "8d", 0.1502, 0.1175, 0.3944], ["S", "8d", 0.1525, 0.433, 0.2695], ["S", "8d", 0.1681, 0.4938, 0.514], ["S", "8d", 0.1925, 0.207, 0.8854]]}}, "values": {"volume_Å3_per_atom": 25.86, "density_g_per_cm3": 3.53, "formation_energy_eV_per_atom": -1.19, "band_gap_eV": 2.38, "least_direct_gap_eV": 2.39, "magnetic_order_without_4f_moments": "none"}, "measured": ["The calculation began from the structure of COD 4000670 (Klawitter et al., Chemistry of Materials, 2005, doi:10.1021/cm051860n)."], "notes_on_the_results": {"notes": ["Relaxed Ba₃Dy₂P₄S₁₆: space group Pbcn, 100 atoms in the primitive cell, 25.86 Å³ per atom, 3.53 g/cm³", "Neighbours: Ba1 has 8 S at 3.29 to 3.46 Å [distorted BaS₈ cube]. Ba2 has 9 S at 3.25 to 3.67 Å. Dy has 8 S at 2.76 to 3.05 Å. P1 and P2 have 4 S at 2.01 to 2.09 Å. S1 and S3 have 1 P at 2.06 to 2.07 Å, 2 Dy at 2.83 to 3.05 Å and 1 Ba at 3.40 to 3.46 Å. S2 and S6 have 1 P at 2.01 to 2.06 Å, 1 Dy at 2.76 to 2.93 Å and 1 Ba at 3.29 to 3.52 Å. S4 has 1 P at 2.08 Å and 3 Ba (1 at 3.29, 1 at 3.35 and 1 at 3.41 Å). S5 has 1 P at 2.03 Å and 2 Ba at 3.25 and 3.42 Å. S7 and S8 have 1 P at 2.04 to 2.09 Å, 1 Dy at 2.80 to 2.84 Å and 2 Ba at 3.25 to 3.67 Å. The shortest Ba–P distance is 3.93 Å.", "Formation energy: −1.190 eV per atom, from bcc Ba (space group Im-3m), hcp Dy (space group P6_3/mmc), black P (space group Cmce; measured enthalpies usually start from red P or else from white P, which lies higher) and orthorhombic S₈ (space group Fddd).", "Magnetism: no moments survive from a start with parallel spins. Dy's 4f moment is left out, since its 4f electrons are held in the core.", "Band gap (PBE): 2.38 eV, indirect, from Γ to a point near k = (0.05, 0.19, 0.21). At their nearest, the two edges' k-points lie 0.16 Å⁻¹ apart. The least direct gap is 2.39 eV, at a point near k = (0, 0, 0.17). Here k is in the reciprocal axes of the conventional cell."]}, "run_times": {"this_calculation": ["The learned potential PET-OMat, first guess at the structure, which DFT may not use (100 atoms): 16 s on 4 vCPUs (AMD EPYC).", "VASP, PBE single point, 2 runs (100 atoms): 24 min (4 k-points, spin-polarised, light settings) and 34 min (12 k-points) on 32 vCPUs (AMD EPYC).", "The learned potential PET-OMat, finite-difference Hessian to precondition DFT's relaxation (100 atoms): 28 s on 4 vCPUs (AMD EPYC).", "VASP, PBE relaxation (100 atoms, 4 k-points, 4 steps): 67 min on 32 vCPUs (AMD EPYC).", "VASP, PBE single point with band energies (100 atoms, 4 k-points, bands at 73 k-points): 2.8 h on 32 vCPUs (Intel Xeon).", "Together these used 155 vCPU-hours."]}}